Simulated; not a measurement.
{"formula": "Sr2GdMoO6", "space_group": "P2_1/c", "property": "Mössbauer parameters", "of": {"nucleus": "155Gd"}, "method": {"name": "r²SCAN", "program": "dft", "known_error": "In our tests its isomer shifts missed 17 measured ones by 0.02 mm/s on average, of a range of 0.7."}, "notes": ["The parameters are for atoms at rest. Velocities are for the γ ray of 86.5 keV. They are calculated without the U, on the structure and in the magnetic order that r²SCAN+U gave. The coupling is eQVzz, for the ground level's tabulated quadrupole moment Q of +1270 mb (Stone, IAEA, INDC(NDS)-0833, 2021).", "The isomer shift is against a source in SmPd₃, from the density at the nucleus by a straight line that is fitted to the measured shifts of 17 sites. Thirteen of those sites are in closely related silicides, and none is in an oxide. In our tests on three metals, Vzz was 0.4 to 1.6 times the measured one.", "Spin–orbit coupling is left out, which can move the gradients at and beside Gd. In our tests it moved some heavy elements' by next to nothing, and Bi's in Bi₂Se₃ by over half.", "The gradients are those of the magnetic state, whose order, uneven filling of the orbitals or slight distortion can give a site a gradient or an asymmetry that the structure's symmetry forbids.", "The remaining notes are on the crystal's structure and ground state.", "The gap in r²SCAN+U may be too narrow, but a U on Mo or W can also open a gap in a crystal that is really a metal.", "r²SCAN+U can choose the wrong magnetic order, or give one to a crystal that really has none."], "caution": "The crystal's structure or ground state is in some doubt; see the notes after the results.", "values": {"sites": {"Gd": {"isomer_shift_mm_per_s": 0.45, "quadrupole_coupling_mm_per_s": 3.36, "Vzz_1e21_V_per_m2": 7.64, "asymmetry": 0.52, "Vzz_axis": "at 81° to its shortest bond (to O)"}}}, "structure": {"cell": {"a": 5.849, "b": 5.948, "c": 10.002, "beta": 125.39}, "sites": [["Sr", "4e", 0.2657, 0.0386, 0.7504], ["Gd", "2a", 0, 0, 0], ["Mo", "2d", 0.5, 0, 0.5], ["O", "4e", 0.1866, 0.023, 0.2744], ["O", "4e", 0.2761, 0.7022, 0.0453], ["O", "4e", 0.3518, 0.2299, 0.0508]], "relaxed_in": "r²SCAN+U (U = 2.7 eV on Mo)", "starting_structure": "a calculated one from the Materials Project"}, "ground_state": {"method": "r²SCAN+U", "program": "dft", "energy_above_hull_meV_per_atom": 10, "magnetic_order": "antiferromagnetic"}, "notes_on_the_results": {"notes": ["No hyperfine field is given, since in our tests at Eu and Gd its contact part was 3 to 8 times the whole measured field.", "The remaining notes are on the crystal's structure and ground state.", "The electrons with a U may settle in several states, and this is the lowest that a search found in this cell."]}, "run_times": {"this_property": ["r²SCAN single point, 2 runs (40 atoms, spin-polarised): 75 s (16 k-points) and 3.2 min (75 k-points) on 16 vCPUs (AMD EPYC).", "r²SCAN single point with electric field gradients (40 atoms, 75 k-points, spin-polarised): 3.0 min on 16 vCPUs (AMD EPYC).", "Together these used 2.0 vCPU-hours."]}}